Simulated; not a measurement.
{"series": "Ions by the loss of X from Hf(NH2)X, in the gas", "what_changes": "the ligand X", "about": "These values are gathered from the members' own records, and the series may have further members that aren't given here. A pair of members is compared in the methods that have both. The methods disagree on it if two put it in opposite orders, each by more than any stated margin, and it's otherwise too close to tell if one is within that margin. Signs are counted likewise. A percentage is null where the mean size is within the margin. Agreement between methods doesn't show that they're right.", "quantities": [{"quantity": "the threshold at 0 K of dissociative attachment, with the electron on what is lost, in eV", "methods_and_checks": ["A threshold is the least energy that an electron has to bring for the parts at rest, with no barrier or resonance calculated, and a negative one means that the step gives out energy. Single points in PySCF, in a triple-zeta basis with diffuse functions (quadruple zeta for CCSD(T)), on ωB97X-D3(BJ) structures, with a shared spin–orbit shift and, unless the value is vertical, zero-point energy. A member may never have been made. Each ion has the lowest form that any start reached. Other isomers weren't searched for, and may lie lower. Thresholds of attachment aren't checked against measurements."], "members": [{"member": "e⁻ + HfCp(NH2) → Hf(NH2) + Cp⁻ (X = Cp)", "note": "In ωB97M-V, HfCp(NH2) is a mixture of spins (⟨S²⟩ is 0.29, against 0.00 for a pure singlet), and no energy is corrected for that.", "ωB97M-V": 2.54, "PBE0-D3(BJ)": 2.58, "r²SCAN-D4": 2.63, "B2GP-PLYP-D3(BJ)": 2.58, "CCSD(T)": 2.48}, {"member": "e⁻ + HfF(NH2) → Hf(NH2) + F⁻ (X = F)", "ωB97M-V": 3.51, "PBE0-D3(BJ)": 3.49, "r²SCAN-D4": 3.64, "B2GP-PLYP-D3(BJ)": 3.53, "CCSD(T)": 3.58}, {"member": "e⁻ + HfCl(NH2) → Hf(NH2) + Cl⁻ (X = Cl)", "ωB97M-V": 1.63, "PBE0-D3(BJ)": 1.68, "r²SCAN-D4": 1.74, "B2GP-PLYP-D3(BJ)": 1.75, "CCSD(T)": 1.71}, {"member": "e⁻ + Hf(NH2)2 → Hf(NH2) + NH2⁻ (X = NH2, amido)", "ωB97M-V": 3.75, "PBE0-D3(BJ)": 3.81, "r²SCAN-D4": 3.64, "B2GP-PLYP-D3(BJ)": 3.83, "CCSD(T)": 3.75}, {"member": "e⁻ + Hf(NH2)(NMe2) → Hf(NH2) + NMe2⁻ (X = NMe2, dimethylamido)", "ωB97M-V": 3.41, "PBE0-D3(BJ)": 3.45, "r²SCAN-D4": 3.27, "B2GP-PLYP-D3(BJ)": 3.61, "CCSD(T)": 3.53}], "agreement": {"margin": 0.05, "all methods": {"on_each_member's_sign": {"agree": 5, "disagree": 0}, "on_each_pair's_order": {"agree": 8, "disagree": 1, "too_close_to_tell": 1}}, "PBE0-D3(BJ) against ωB97M-V": {"on_each_member's_sign": {"agree": 5, "disagree": 0}, "on_each_pair's_order": {"agree": 9, "disagree": 0, "too_close_to_tell": 1}, "mean_difference": 0.034, "mean_absolute_difference_as_percent_of_the_mean_size": 1.4, "mean_absolute_difference_in_changes_between_members_as_percent_of_their_mean_size": 3.3}, "r²SCAN-D4 against ωB97M-V": {"on_each_member's_sign": {"agree": 5, "disagree": 0}, "on_each_pair's_order": {"agree": 9, "disagree": 0, "too_close_to_tell": 1}, "mean_difference": 0.016, "mean_absolute_difference_as_percent_of_the_mean_size": 3.9, "mean_absolute_difference_in_changes_between_members_as_percent_of_their_mean_size": 14.6}, "B2GP-PLYP-D3(BJ) against ωB97M-V": {"on_each_member's_sign": {"agree": 5, "disagree": 0}, "on_each_pair's_order": {"agree": 9, "disagree": 1}, "mean_difference": 0.092, "mean_absolute_difference_as_percent_of_the_mean_size": 3.1, "mean_absolute_difference_in_changes_between_members_as_percent_of_their_mean_size": 8.4}, "CCSD(T) against ωB97M-V": {"on_each_member's_sign": {"agree": 5, "disagree": 0}, "on_each_pair's_order": {"agree": 9, "disagree": 0, "too_close_to_tell": 1}, "mean_difference": 0.042, "mean_absolute_difference_as_percent_of_the_mean_size": 2.2, "mean_absolute_difference_in_changes_between_members_as_percent_of_their_mean_size": 8.4}}}, {"quantity": "the threshold at 0 K of dissociative ionisation, in eV", "methods_and_checks": ["A threshold is the least energy that an electron has to bring for the parts at rest, with no barrier or resonance calculated, and a negative one means that the step gives out energy. Single points in PySCF, in a triple-zeta basis with diffuse functions (quadruple zeta for CCSD(T)), on ωB97X-D3(BJ) structures, with a shared spin–orbit shift and, unless the value is vertical, zero-point energy. A member may never have been made. Each ion has the lowest form that any start reached. Other isomers weren't searched for, and may lie lower. The check that follows covers only the members that are marked as within it. On 16 measured thresholds of dissociative ionisation (of halomethanes, three hydrides and three carbonyls), ωB97M-V is off by a mean of 0.25 eV (2.1%), which passes the limit of 3% that was set beforehand, as do its trends."], "members": [{"member": "e⁻ + HfCp(NH2) → Hf(NH2)⁺ + Cp + 2 e⁻ (X = Cp)", "note": "In ωB97M-V, HfCp(NH2) is a mixture of spins (⟨S²⟩ is 0.29, against 0.00 for a pure singlet), and no energy is corrected for that. In ωB97M-V, Hf(NH2)⁺ is a mixture of spins (⟨S²⟩ is 0.18, against 0.00 for a pure singlet), and no energy is corrected for that.", "ωB97M-V": 10.57, "PBE0-D3(BJ)": 10.57, "r²SCAN-D4": 10.53, "B2GP-PLYP-D3(BJ)": 10.69, "CCSD(T)": 10.61}, {"member": "e⁻ + HfF(NH2) → Hf(NH2)⁺ + F + 2 e⁻ (X = F)", "note": "In ωB97M-V, Hf(NH2)⁺ is a mixture of spins (⟨S²⟩ is 0.18, against 0.00 for a pure singlet), and no energy is corrected for that.", "ωB97M-V": 13.09, "PBE0-D3(BJ)": 12.96, "r²SCAN-D4": 13.14, "B2GP-PLYP-D3(BJ)": 13.15, "CCSD(T)": 13.24}, {"member": "e⁻ + HfCl(NH2) → Hf(NH2)⁺ + Cl + 2 e⁻ (X = Cl)", "note": "In ωB97M-V, Hf(NH2)⁺ is a mixture of spins (⟨S²⟩ is 0.18, against 0.00 for a pure singlet), and no energy is corrected for that.", "ωB97M-V": 11.46, "PBE0-D3(BJ)": 11.45, "r²SCAN-D4": 11.52, "B2GP-PLYP-D3(BJ)": 11.52, "CCSD(T)": 11.55}, {"member": "e⁻ + Hf(NH2)2 → Hf(NH2)⁺ + NH2 + 2 e⁻ (X = NH2, amido)", "note": "In ωB97M-V, Hf(NH2)⁺ is a mixture of spins (⟨S²⟩ is 0.18, against 0.00 for a pure singlet), and no energy is corrected for that.", "ωB97M-V": 10.67, "PBE0-D3(BJ)": 10.6, "r²SCAN-D4": 10.39, "B2GP-PLYP-D3(BJ)": 10.75, "CCSD(T)": 10.79}, {"member": "e⁻ + Hf(NH2)(NMe2) → Hf(NH2)⁺ + NMe2 + 2 e⁻ (X = NMe2, dimethylamido)", "note": "In ωB97M-V, Hf(NH2)⁺ is a mixture of spins (⟨S²⟩ is 0.18, against 0.00 for a pure singlet), and no energy is corrected for that.", "ωB97M-V": 10.13, "PBE0-D3(BJ)": 10.1, "r²SCAN-D4": 9.88, "B2GP-PLYP-D3(BJ)": 10.34, "CCSD(T)": 10.36}], "agreement": {"margin": 0.05, "all methods": {"on_each_member's_sign": {"agree": 5, "disagree": 0}, "on_each_pair's_order": {"agree": 9, "disagree": 1}}, "PBE0-D3(BJ) against ωB97M-V": {"on_each_member's_sign": {"agree": 5, "disagree": 0}, "on_each_pair's_order": {"agree": 9, "disagree": 0, "too_close_to_tell": 1}, "mean_difference": -0.048, "mean_absolute_difference_as_percent_of_the_mean_size": 0.4, "mean_absolute_difference_in_changes_between_members_as_percent_of_their_mean_size": 4.7}, "r²SCAN-D4 against ωB97M-V": {"on_each_member's_sign": {"agree": 5, "disagree": 0}, "on_each_pair's_order": {"agree": 9, "disagree": 1}, "mean_difference": -0.092, "mean_absolute_difference_as_percent_of_the_mean_size": 1.2, "mean_absolute_difference_in_changes_between_members_as_percent_of_their_mean_size": 14.4}, "B2GP-PLYP-D3(BJ) against ωB97M-V": {"on_each_member's_sign": {"agree": 5, "disagree": 0}, "on_each_pair's_order": {"agree": 10, "disagree": 0}, "mean_difference": 0.106, "mean_absolute_difference_as_percent_of_the_mean_size": 0.9, "mean_absolute_difference_in_changes_between_members_as_percent_of_their_mean_size": 5.3}, "CCSD(T) against ωB97M-V": {"on_each_member's_sign": {"agree": 5, "disagree": 0}, "on_each_pair's_order": {"agree": 10, "disagree": 0}, "mean_difference": 0.126, "mean_absolute_difference_as_percent_of_the_mean_size": 1.1, "mean_absolute_difference_in_changes_between_members_as_percent_of_their_mean_size": 6.5}}}]}